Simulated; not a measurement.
{"formula": "TiCoNi2", "space_group": "P4/mmm", "property": "Bader charges", "method": {"name": "r²SCAN, with Bader's analysis of the density", "program": "our DFT code", "known_error": "In our tests on over 100 crystals, our DFT code's and VASP's mean charges of an element differed by 0.01 e in the median, and by about 0.3 e at most, in perchlorates, where our DFT code's match a calculation with all the electrons."}, "notes": ["A Bader charge is not an oxidation state: in a salt it's usually smaller, and in an alloy it also counts how the atoms share the space.", "Our own script averages the atoms' charges, and gives any maximum of the density on a bond between two like atoms of a non-metal or metalloid to those atoms.", "Electrons between the atoms, as in an electride, count as an atom's unless the density has a maximum there.", "The remaining notes are on the crystal's structure and ground state.", "r²SCAN puts the magnetic metals Cr, Fe and Co too low in energy beside many of their compounds, so one that has been made can seem unstable, most of all where that element is among its competing phases.", "r²SCAN can give a metal moments that are too large, or that the real one lacks, and can choose the wrong order."], "structure": {"cell": {"a": 3.524, "c": 3.665}, "sites": [["Ti", "1a", 0, 0, 0], ["Co", "1c", 0.5, 0.5, 0], ["Ni", "2e", 0, 0.5, 0.5]], "relaxed_in": "r²SCAN", "starting_structure": "a calculated one from the Alexandria database"}, "values": {"mean_charges_e": {"Ti": 1.43, "Co": -0.4, "Ni": -0.51}, "mean_basin_volumes_Å3": {"Ti": 8.8, "Co": 12.2, "Ni": 12.3}}, "ground_state": {"method": "r²SCAN", "program": "our DFT code", "energy_above_hull_meV_per_atom": 34, "magnetic_order": "ferromagnetic"}, "run_times": {"this_property": ["Our DFT code, r²SCAN single point with Bader charges (4 atoms, 4,704 k-points, spin-polarised): 95 s on 4 vCPUs (AMD EPYC)."]}}